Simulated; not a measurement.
{"formula": "BaLa4Ag5", "space_group": "P4/mmm", "property": "optical response and colour of a metal", "method": {"name": "r²SCAN", "program": "dft", "known_error": "In our tests on 21 metals, its reflectance near 633 nm missed the measured one by 4 percentage points in the median, but by 19 to 28 in copper, TiN and AuAl₂, and in an earlier test by 38 in VN."}, "notes": ["The spectrum is that of independent particles, without local fields or spin–orbit coupling. The free electrons' damping isn't calculated, but taken as 0.1 eV. The transitions between bands are smeared by 0.1 eV, and their lifetimes, which would smooth peaks and dips, are left out.", "A reflectance is a flat surface's at normal incidence, and the colour is that of its mirror reflection in daylight. They and ε are means over polarisations. The film is free-standing and has that mean ε, and the sunlight is AM1.5G. The sphere is far smaller than the wavelength, and a value for a range is a mean over photon energy. The dip is the lowest clear local minimum from 390 to 750 nm, and its place is only rough.", "r²SCAN puts the filled d bands of Ag too high, so any transitions from them begin too low, in a true metal by some tenths of an eV. r²SCAN misplaces the f levels of La, so the transitions from or to them are unreliable.", "The lowest plasmon is taken as the first energy at which ε₁ rises through zero with an ε₂ under 2, or under 5 if that zero is sharp. The strongest peak of energy loss can lie far higher. Over 8 eV ε₁ often grazes zero, so the plasmon can be many eV wide, and another zero could have counted. Its energy hasn't been tested against measurement."], "values": {"unscreened_plasma_energy_of_free_electrons_eV": 3.97, "least_unscreened_plasma_energy_over_polarisations_eV": 3.03, "polarisation_of_plasmon_and_onset": "across c", "lowest_plasmon_eV": 10.14, "interband_onset_eV": null, "reflectance_percent": {"450 nm": 43, "550 nm": 53, "633 nm": 46, "650 nm": 47}, "permittivity_at_633_nm": {"ε1": -1.3, "ε2": 11}, "dip_in_reflectance": {"wavelength_nm": 620, "reflectance_percent": 46}, "interband_ε2": {"0.5 eV": 51, "0.75 eV": 29, "1 eV": 21, "1.25 eV": 14, "1.5 eV": 12, "2 eV": 11, "3 eV": 7.3, "5 eV": 5.4}, "plasmonic_quality_−ε1/ε2_at_633_nm": 0.12, "colour_CIELAB": {"L*": 75, "a*": -5, "b*": 7, "C*": 9}, "sunlight_absorbed_by_an_opaque_piece_percent": 43, "daylight_through_a_10_nm_film_percent": 38, "width_of_hyperbolic_range_eV": 0.0, "absorption_of_a_small_sphere_in_water_um2_per_um3": {"400 to 700 nm": 28, "700 to 1350 nm": 9.1}, "mean_interband_ε2_from_800_to_2500_nm": 23}, "structure": {"cell": {"a": 3.868, "c": 19.297}, "sites": [["Ba", "1a", 0, 0, 0], ["La", "2g", 0, 0, 0.2082], ["La", "2g", 0, 0, 0.4033], ["Ag", "1d", 0.5, 0.5, 0.5], ["Ag", "2h", 0.5, 0.5, 0.12], ["Ag", "2h", 0.5, 0.5, 0.304]], "relaxed_in": "r²SCAN", "starting_structure": "a calculated one from the Alexandria database"}, "ground_state": {"method": "r²SCAN", "program": "dft", "energy_above_hull_meV_per_atom": 20, "magnetic_order": "none"}, "notes_on_the_results": {"notes": ["The free electrons' plasma energy is 3.97 eV (4.4 across c and 3.0 along c). The plasmon is given for light polarised across c, where the crystal conducts best. That polarisation's ε₁ first rises through zero at 3.49 eV, but with an ε₂ of 6.3 that is too damped to count as a plasmon. The lowest zero that is sharp, or has little loss, is the plasmon at 10.14 eV.", "For light polarised across c, the ε₂ of the transitions between bands is already over 1 at 0.3 eV, the lowest energy that is looked at, so no onset is given. A clear window, in which it stays under 1 just above the plasmon, is looked for only where the plasmon lies under 5 eV.", "The absorption of a small sphere of it in water has no strong, clear peak between 0.5 and 5 eV, but rises to 63 μm² per μm³ by 5 eV. The sphere's plasmon needs ε₁ near −3.5 and a small ε₂.", "From 3.65 eV to 4.07 eV, ε₁ is negative for one polarisation and positive for another, and that is the widest of several such stretches. But to count as hyperbolic it has to be larger in size than ε₂ in both, and no such range is 0.05 eV wide. Within that stretch it comes nearest at 3.88 eV, where ε is −0.12 + 6.4i across c and 0.61 + 6.7i along c."]}, "run_times": {"this_property": ["r²SCAN single point with independent-particle optics (10 atoms, 256 k-points, 128-point k-mesh for the optics, 210 bands, k·p interpolation between the k-points): 2.8 min on 4 vCPUs (AMD EPYC)."]}}